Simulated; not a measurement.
{"formula": "KMgF3", "space_group": "Pm-3m", "property": "spin–orbit splittings at the band edges", "method": {"name": "r²SCAN with spin–orbit coupling", "program": "dft", "known_error": "In our tests on 11 semiconductors with no atom heavier than tellurium, r²SCAN's split-off energies were typically 5% under the measured ones (in Carrier and Wei, arXiv:cond-mat/0403409), while its gaps are usually too narrow, and its spin splittings have had only one test against measurement (Sakano et al., arXiv:1205.3005)."}, "notes": ["The bands, and so the gap, were made self-consistent with spin–orbit coupling, with no atom moved.", "The crystal has an inversion, which with time reversal keeps every level twofold, so no band's spins are split.", "The remaining notes are on the crystal's structure and ground state.", "The gap of a halide in r²SCAN is typically 25 to 35% too narrow, by our tests."], "structure": {"cell": {"a": 3.981}, "sites": [["K", "1a", 0, 0, 0], ["Mg", "1b", 0.5, 0.5, 0.5], ["F", "3c", 0, 0.5, 0.5]], "relaxed_in": "r²SCAN", "starting_structure": "a measured one from the Crystallography Open Database"}, "values": {"r²SCAN_gap_without_the_coupling_eV": 8.3, "r²SCAN_gap_with_the_coupling_eV": 8.29, "valence_top_at": "R", "conduction_bottom_at": "Γ", "valence_split_off_energy_eV": 0.032, "valence_spin_splitting_meV": 0, "valence_spin_splitting_coefficient_α_eV_Å": 0, "conduction_spin_splitting_meV": 0, "conduction_spin_splitting_coefficient_α_eV_Å": 0}, "ground_state": {"method": "r²SCAN", "program": "dft", "energy_above_hull_meV_per_atom": 0, "magnetic_order": "none"}, "notes_on_the_results": {"notes": ["Without the coupling, the valence edge at R is a threefold level. With it, the edge there is fourfold, counting spins, and a twofold level lies 32 meV lower, which is the split-off energy.", "Without the coupling, the conduction edge isn't a threefold level that lies clear of the other bands, so it gets no split-off energy."]}, "run_times": {"this_property": ["r²SCAN+SOC single point with band energies (5 atoms, 128 k-points, with a search for the band edges over many further k-points): 7 s on 4 vCPUs (AMD EPYC)."]}}